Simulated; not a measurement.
{"formula": "Ag2PdAuBr6", "space_group": "P1", "property": "band gap", "method": {"name": "HSE06, without phonons or spin–orbit coupling, but for the values that name the coupling", "program": "dft", "known_error": "We have no test on such magnets, and in our tests on 44 magnetic insulators of 3d metals HSE06 missed the measured gap by 0.7 eV on average."}, "notes": ["Whether the gap is direct is judged in the zone of the magnetic cell, which is twice as large as the crystal's primitive cell and folds its bands.", "That is with the moments along c, and is only an estimate, since a magnet's band edges may be other states in the two methods.", "The remaining notes are on the crystal's structure and ground state.", "r²SCAN+rVV10 can choose the wrong magnetic order, or give one to a crystal that really has none."], "caution": "The crystal's structure or ground state is in some doubt; see the notes after the results.", "values": {"band_gap_eV": 1.09, "gap_type": "indirect", "least_direct_gap_eV": 1.15, "band_gap_with_spin_orbit_eV": 1.08, "sizes_of_the_largest_moments_within_atomic_spheres_μB": {"Au": 0.36, "Br": 0.12}}, "structure": {"cell": {"a": 6.36, "b": 6.825, "c": 7.467, "alpha": 73.53, "beta": 69.61, "gamma": 62.94}, "sites": [["Ag", "1a", 0, 0, 0], ["Ag", "1a", 0.2418, 0.3912, 0.4985], ["Pd", "1a", 0.5012, 0.2091, 0.9759], ["Au", "1a", 0.491, 0.7119, 0.4866], ["Br", "1a", 0.0943, 0.7166, 0.7224], ["Br", "1a", 0.2513, 0.0618, 0.2667], ["Br", "1a", 0.4151, 0.0377, 0.7749], ["Br", "1a", 0.6044, 0.3791, 0.1643], ["Br", "1a", 0.7529, 0.3494, 0.6853], ["Br", "1a", 0.9076, 0.6795, 0.2724]], "relaxed_in": "r²SCAN+rVV10", "starting_structure": "a calculated one from the Alexandria database"}, "ground_state": {"method": "r²SCAN+rVV10", "program": "dft", "energy_above_hull_meV_per_atom": 56, "band_gap_eV": 0.39, "band_gap_with_spin_orbit_eV": 0.38, "magnetic_order": "antiferromagnetic"}, "notes_on_the_results": {"notes": ["The gap with spin–orbit coupling is HSE06's, less the 0.01 eV that the coupling takes from the gap in r²SCAN+rVV10 on this structure.", "The coupling changes the ground state's gap by at most a third, and on average narrows its direct gaps by under a third of the least one, so the bands are taken not to be inverted by it.", "The remaining notes are on the crystal's structure and ground state.", "The crystal's relaxation moved far from the starting structure."]}, "run_times": {"this_property": ["HSE06 single point with band energies (20 atoms, 18 k-points, bands at 8 k-points, spin-polarised): 2.4 min on 32 vCPUs (Intel Xeon)."]}}